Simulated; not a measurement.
{"formula": "Sr3Te4O11", "space_group": "P-1", "property": "relaxed structure and formation energy", "method": {"name": "r²SCAN", "program": "our DFT code", "known_error": "On oxides and halides in our tests, it missed measured formation enthalpies by 0.07 eV per atom and volumes by 1% on average. Its competing phases and elements may have used any of our builds. Put on one zero, their energies agreed within 0.13 meV per atom in nine of ten, but about one magnetic run in fifty ended in another state."}, "notes": ["The values with spin–orbit coupling rest on a further run, with no atom moved. All the others leave it out. In our tests on six compounds, our DFT code and VASP differed by 0.01 eV per atom on average in the coupling's effect on the formation energy.", "The hull is built from a list of measured and predicted phases of these elements, in the same method. Most of those were relaxed by a learned potential and then loosely by DFT, which in a few left the potential's cell as it was.", "A label such as Sr1 counts that element's sites, in the structure's order.", "The formation energy is relative to fcc Sr (ferromagnetic in r²SCAN, unlike the real metal; the moments lower that metal by about 8 meV per Sr atom), trigonal Te and O₂ molecules.", "The gap in r²SCAN is typically 20 to 30% too narrow, by our tests."], "structure": {"cell": {"a": 7.538, "b": 9.309, "c": 9.587, "alpha": 97.95, "beta": 109.67, "gamma": 101.83}, "sites": [["Sr", "2i", 0.1367, 0.4201, 0.1778], ["Sr", "2i", 0.2956, 0.5413, 0.6155], ["Sr", "2i", 0.3093, 0.0316, 0.1189], ["Te", "2i", 0.0139, 0.7521, 0.2736], ["Te", "2i", 0.0769, 0.8592, 0.7005], ["Te", "2i", 0.4596, 0.196, 0.547], ["Te", "2i", 0.4966, 0.6899, 0.0393], ["O", "2i", 0.0084, 0.9363, 0.8595], ["O", "2i", 0.0261, 0.649, 0.0989], ["O", "2i", 0.0474, 0.605, 0.3857], ["O", "2i", 0.1679, 0.2853, 0.4055], ["O", "2i", 0.1989, 0.7254, 0.7984], ["O", "2i", 0.2976, 0.3592, 0.8088], ["O", "2i", 0.3085, 0.8617, 0.3331], ["O", "2i", 0.3968, 0.3185, 0.1101], ["O", "2i", 0.4296, 0.1014, 0.8945], ["O", "2i", 0.4396, 0.597, 0.3732], ["O", "2i", 0.4795, 0.8091, 0.6243]], "relaxed_in": "r²SCAN", "before_relaxation": {"source": "a measured one from the Crystallography Open Database", "space_group": "P1", "cell": {"a": 7.531, "b": 9.24, "c": 9.546, "alpha": 98.07, "beta": 109.55, "gamma": 102.19}, "sites": [["Sr", "1a", 0, 0, 0], ["Sr", "1a", 0.0109, 0.4881, 0.4946], ["Sr", "1a", 0.3976, 0.4324, 0.2608], ["Sr", "1a", 0.4105, 0.9177, 0.7657], ["Sr", "1a", 0.5657, 0.0406, 0.2039], ["Sr", "1a", 0.84, 0.8767, 0.5582], ["Te", "1a", 0.161, 0.6537, 0.9299], ["Te", "1a", 0.2032, 0.1488, 0.4267], ["Te", "1a", 0.2045, 0.7682, 0.3422], ["Te", "1a", 0.2477, 0.2658, 0.8398], ["Te", "1a", 0.6247, 0.5973, 0.684], ["Te", "1a", 0.6825, 0.7051, 0.106], ["Te", "1a", 0.7192, 0.2121, 0.6574], ["Te", "1a", 0.7844, 0.3236, 0.0857], ["O", "1a", 0.011, 0.8281, 0.2015], ["O", "1a", 0.028, 0.3371, 0.7365], ["O", "1a", 0.11, 0.7891, 0.4995], ["O", "1a", 0.128, 0.5611, 0.2855], ["O", "1a", 0.148, 0.0511, 0.7655], ["O", "1a", 0.207, 0.2701, 0.0165], ["O", "1a", 0.237, 0.6551, 0.7635], ["O", "1a", 0.27, 0.8491, 0.0245], ["O", "1a", 0.277, 0.3641, 0.5145], ["O", "1a", 0.319, 0.1501, 0.2845], ["O", "1a", 0.403, 0.6031, 0.0585], ["O", "1a", 0.416, 0.1111, 0.5825], ["O", "1a", 0.501, 0.7391, 0.5945], ["O", "1a", 0.541, 0.1761, 0.9825], ["O", "1a", 0.653, 0.8451, 0.9965], ["O", "1a", 0.685, 0.8151, 0.2885], ["O", "1a", 0.694, 0.5171, 0.5255], ["O", "1a", 0.713, 0.4081, 0.2375], ["O", "1a", 0.752, 0.0541, 0.7665], ["O", "1a", 0.754, 0.1281, 0.4875], ["O", "1a", 0.869, 0.7501, 0.7945], ["O", "1a", 0.909, 0.2051, 0.2015]]}}, "values": {"formation_energy_eV_per_atom": -1.963, "energy_above_hull_meV_per_atom": 0, "cohesive_energy_eV_per_atom": 4.5, "band_gap_eV": 3.62, "gap_is_direct": false, "least_direct_gap_eV": 3.66, "density_g_per_cm3": 5.22, "volume_Å3_per_atom": 16.78, "magnetic_order": "none", "formation_energy_with_spin_orbit_eV_per_atom": -1.951, "band_gap_with_spin_orbit_eV": 3.6, "least_direct_gap_with_spin_orbit_eV": 3.64, "dimensions_of_bonding": 3, "is_polar": false, "nearest_neighbours_Å": {"Te–O": 1.85, "Sr–O": 2.44}, "neighbours": {"Sr1": "8 O (7 at 2.44 to 2.80 and 1 at 3.20 Å)", "Sr2": "9 O at 2.57 to 2.94 Å", "Sr3": "7 O at 2.49 to 2.76 Å", "Te1": "4 O (2 at 1.85 to 1.86 and 2 at 2.09 to 2.18 Å, the nearest two 98° apart)", "Te2, Te3 and Te4": "3 O at 1.85 to 1.97 Å [TeO₃ trigonal pyramid]", "O1 and O10": "1 Te at 1.86 to 1.87 Å and 3 Sr (2 at 2.48 to 2.62 and 1 at 2.94 to 3.20 Å)", "O2, O4, O5, O9 and O11": "1 Te at 1.85 to 1.89 Å and 2 Sr at 2.44 to 2.71 Å", "O3 and O8": "1 Te at 1.86 Å and 3 Sr at 2.57 to 2.80 Å", "O6": "2 Te at 1.92 and 2.18 Å (126° apart) and 1 Sr at 2.68 Å", "O7": "2 Te at 1.97 and 2.09 Å (128° apart) and 1 Sr at 2.76 Å"}, "shortest_distances_of_other_pairs_Å": {"Sr–Te": 3.33, "Sr–Sr": 3.88}, "lowest_mixture_of_other_formulas": [{"formula": "SrTeO3", "space_group": "P2_1/c", "share_of_atoms": 0.556, "formation_energy_eV_per_atom": -2.106, "structure_is_from": "the Materials Project"}, {"formula": "SrTe2O5", "space_group": "P2_1/c", "share_of_atoms": 0.444, "formation_energy_eV_per_atom": -1.747, "structure_is_by_analogy": true}], "energy_above_that_mixture_meV_per_atom": -16}, "measured": ["Measured at an unlisted temperature, in space group P1: a = 7.531 Å, b = 9.240 Å, c = 9.546 Å, α = 98.07°, β = 109.55° and γ = 102.19° (Dytyatyev and Dolgikh, Materials Research Bulletin 34, 733, 1999; COD 1521026). The relaxed volume is 1.4% larger. The relaxed crystal is more symmetric than the measured one: its cell's shape differs by strains of up to 0.6%, and its atoms are displaced by up to 0.20 Å.", "Measured on Sr3Te4O11 (P1): volume 16.54 Å³/atom (diffraction)."], "notes_on_the_results": {"notes": ["DFT reaches this structure both by itself and after a learned potential has taken the relaxation's first steps. No distortion of lower symmetry was looked for, except any that an order of spins or orbitals brings, so the crystal may be unstable against one.", "The crystal's relaxation began in space group P1 with 36 atoms in the primitive cell, and ended within 0.03 Å of the higher symmetry of space group P-1.", "Through its 8 O, Sr1 shares faces with 1 Sr and 1 Te, edges with 4 Sr and 1 Te, and corners with 1 Sr and 3 Te. Through its 9 O, Sr2 shares a face with 1 Sr, edges with 5 Sr and 2 Te, and corners with 6 Te. Through its 7 O, Sr3 shares edges with 4 Sr and 1 Te, and corners with 1 Sr and 6 Te. Through its 4 O, Te1 shares edges with 2 Sr, and corners with 3 Sr and 2 Te (Te–O–Te 126 to 128°). Through its 3 O, Te2 shares a face with 1 Sr, and corners with 4 Sr. Through their 3 O, Te3 and Te4 each share an edge with 1 Sr, and corners with 4 Sr and 1 Te (Te–O–Te 126 to 128°).", "No other structure of this formula was found to lie lower.", "The relaxed crystal is itself among the listed phases, one from the Materials Project, and the Materials Project or the COD lists a sample in its space group.", "No moments survive from a start with parallel spins.", "The band gap is indirect, from a point near k = (0.17, −0.46, 0.33) to a point near k = (0.02, 0.25, −0.27). At their nearest, the two edges' k-points lie 0.21 Å⁻¹ apart. The least direct gap lies at a point near k = (0.05, −0.36, 0.34). Here k is in the reciprocal axes of the conventional cell."]}, "run_times": {"relaxation_and_ground_state": ["The learned potential PET-MAD, first guess at the structure, which DFT may not use (36 atoms): 19 s on 4 vCPUs (Intel Xeon).", "Our DFT code, r²SCAN single point, 2 runs (36 atoms, 18 k-points, spin-polarised): 30 s each on 16 vCPUs (AMD EPYC).", "Our DFT code, r²SCAN single point (36 atoms, 12 k-points): 50 s on 4 vCPUs (Intel Xeon).", "Our DFT code, r²SCAN relaxation, 4 runs (36 atoms): from 25 s (12 k-points, 6 steps) to 64 s (72 k-points, 2 steps) on 16 vCPUs (AMD EPYC), summing to 2.5 min.", "Our DFT code, r²SCAN single point with band energies, 3 runs (36 atoms, 18 k-points): from 36 s (bands at 30 k-points) to 65 s (bands at 78 k-points) on 16 vCPUs (AMD EPYC), summing to 2.6 min.", "Our DFT code, r²SCAN+SOC single point with band energies (36 atoms, 12 k-points, bands at 14 k-points): 76 s on 16 vCPUs (AMD EPYC).", "Together these used 2.0 vCPU-hours."]}}